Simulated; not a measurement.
{"formula": "MgZrCoIr", "space_group": "F-43m", "property": "magnetic ground state among collinear orders", "method": {"name": "r²SCAN", "program": "dft", "known_error": "On metals of V to Ni other than oxides and halides in our tests, it told rightly whether a magnet has a net moment or is an antiferromagnet in 82 of 96, made strong magnets' net moments 14% too large on average, and gave moments to 13 of 22 that have no magnetic order. Its competing phases and elements may have used any of our builds. Put on one zero, their energies agreed within 0.13 meV per atom in nine of ten, but about one magnetic run in fifty ended in another state."}, "notes": ["The moments are spins alone, and a site's is that within a sphere whose radius is about 0.4 of its atom's shortest bond.", "The values with spin–orbit coupling rest on a further run, with no atom moved and the spins started along c. All the others leave it out.", "r²SCAN puts the magnetic metals Cr, Fe and Co too low in energy beside many of their compounds, so one that has been made can seem unstable, most of all where that element is among its competing phases.", "Plain r²SCAN's moments in the antiferromagnetic metals that we tested were about right where the measured ones are large, but 1 to 2 μB too high where those are about 2 μB or less. Plain r²SCAN also gives moments, small or large, to many metals that have no magnetic order."], "caution": "Some of these results are doubtful; see the notes after them.", "values": {"magnetic_order": "antiferromagnetic", "kind_of_order_is_decided_in_this_method": true, "net_moment_μB_per_formula_unit": 0.0, "site_moments_μB": {"Co": [1.32, -1.32], "Ir": [0.13, -0.13]}, "with_spin_orbit": {"sizes_of_spin_moments_μB": {"Co": 1.34}}, "without_it_on_the_same_k_points": {"sizes_of_spin_moments_μB": {"Co": 1.34}}, "list_of_orders": [{"order": "the ground state's order (spins opposed in 2/3 of the Co–Co pairs at 4.47 Å and none at 6.32 Å)", "energy_meV_per_magnetic_atom": -53}, {"order": "spins opposed in 2/3 of the Co–Co pairs at 4.47 Å and 1/3 at 6.32 Å", "energy_meV_per_magnetic_atom": -47}, {"order": "parallel spins on Co", "energy_meV_per_magnetic_atom": 0}, {"order": "spins opposed in half of the Co–Co pairs at 4.47 Å and all at 6.32 Å", "energy_meV_per_magnetic_atom": 9.7}]}, "structure": {"cell": {"a": 6.319}, "sites": [["Mg", "4a", 0, 0, 0], ["Zr", "4b", 0.5, 0.5, 0.5], ["Co", "4c", 0.25, 0.25, 0.25], ["Ir", "4d", 0.75, 0.75, 0.75]], "relaxed_in": "r²SCAN", "starting_structure": "a calculated one from the Alexandria database"}, "ground_state": {"method": "r²SCAN", "program": "dft", "energy_above_hull_meV_per_atom": 21}, "notes_on_the_results": {"notes": ["By their coarse meshes of k-points, the list's energies can be several meV off.", "Spins are opposed in 2/3 of the Co–Co pairs at 4.47 Å and in none at 6.32 Å. The spins form alternating (100) layers, 3.2 Å apart.", "This is the lowest state found from five collinear starts. The list's distances and energies, per Co, are from rougher runs with fewer k-points, on the structure relaxed from parallel spins. With the two compared states relaxed and with the full k-points, this state lies 51 meV per Co below the state whose large Co spins are parallel. The list leaves out the state without moments, which lies at +118.", "In its magnetic order, a distortion strains the crystal by up to 0.6%, which is averaged out in the structure that is given."]}}